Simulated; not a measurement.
{"formula": "BaCaMnTe3", "space_group": "Pnma", "property": "magnetic ordering temperature, exchange couplings and magnons", "method": {"name": "r²SCAN linear response, with a classical Monte Carlo", "program": "The DFT code and UppASD 6.0.2"}, "notes": ["The spins are turned slightly, with all the electrons free to relax, and the energy is mapped on E = −Σ J e·e over pairs of unit vectors, so a positive J favours parallel spins.", "The Curie–Weiss temperature is much rougher than an ordering temperature, and can have the wrong sign where couplings compete.", "A coupling's neighbours are the number of such pairs that an atom of its first site has, on average.", "With the same couplings, quantum spins S would have mean-field and Curie–Weiss temperatures (S + 1)/S times as large as these classical ones.", "An element's sites are numbered as they come in the structure.", "The values leave out spin–orbit coupling.", "The remaining notes are on the crystal's structure and ground state.", "Without a U, the gap in r²SCAN+rVV10 of a compound with moments on an open d shell can be several times too narrow.", "r²SCAN+rVV10 can choose the wrong magnetic order, or give one to a crystal that really has none."], "caution": "Some of these results are doubtful; see the notes after them.", "structure": {"cell": {"a": 9.483, "b": 4.467, "c": 18.892}, "sites": [["Ba", "4c", 0.2423, 0.25, 0.036], ["Ca", "4c", 0.068, 0.25, 0.7798], ["Mn", "4c", 0.1339, 0.25, 0.3602], ["Te", "4c", 0.0088, 0.25, 0.6031], ["Te", "4c", 0.1961, 0.25, 0.2227], ["Te", "4c", 0.3923, 0.25, 0.4158]], "relaxed_in": "r²SCAN+rVV10", "starting_structure": "a calculated one from the Open Quantum Materials Database"}, "values": {"neel_temperature_K": 26, "mean_field_temperature_K": 154, "curie_weiss_temperature_K": -193, "model_keeps_the_order": true, "magnon_bandwidth_meV": 18, "mean_spins_with_what_they_induce_μB": {"Mn": 4.92}, "chief_couplings": [{"pair": "Mn–Mn", "distance_Å": 4.47, "neighbours": 2, "spins": "opposed", "J_meV": -19.3}, {"pair": "Mn–Mn", "distance_Å": 6.27, "neighbours": 2, "spins": "half opposed", "J_meV": -0.9}, {"pair": "Mn–Mn", "distance_Å": 6.31, "neighbours": 2, "spins": "parallel", "J_meV": -1.0}, {"pair": "Mn–Mn", "distance_Å": 7.73, "neighbours": 4, "spins": "opposed", "J_meV": -0.9}, {"pair": "Mn–Mn", "distance_Å": 8.9, "neighbours": 2, "spins": "half opposed", "J_meV": -1.1}, {"pair": "Mn–Mn", "distance_Å": 9.01, "neighbours": 2, "spins": "half opposed", "J_meV": -1.4}]}, "ground_state": {"method": "r²SCAN+rVV10", "program": "dft", "energy_above_hull_meV_per_atom": 71, "magnetic_order": "antiferromagnetic"}, "notes_on_the_results": {"notes": ["In this calculation it is an insulator. The moments on Te2 (0.11 μB) and Te3 (0.11 μB) count as induced, and not as spins. Induced moments are by Hirshfeld's partitioning.", "All of one atom's couplings add up to: Mn +39.9 meV. In such a sum each counts as positive where it favours this order. The model fades them out between 7 and 14 Å, and each sum is of the faded ones, though the chief couplings are given whole. In the model, parallel spins lie 45 meV per spin above this order, with the structure held.", "This order isn't quite stable in the model, but cooling it in UppASD finds nothing that is lower by a thousandth of its energy.", "In one direction its order has next to no stiffness, since its layers or chains are hardly coupled or since couplings cancel, and a lone layer or chain of such spins never quite orders. So the Monte Carlo's figure is only an estimate: the temperature at which the order spreads across the finite sample that was simulated, or across one of its layers. Whether and where the real crystal orders would depend on its anisotropy and on quantum fluctuations, which are left out.", "The magnons are from linear spin-wave theory without anisotropy, and the lowest branch's long waves travel at up to 10 km/s. Another branch, with little or no gap, reaches 12 km/s, by the same theory in our own scripts. The second is taken as the magnons' speed. But the long waves depend too much on distant couplings for that to be given as a value.", "The response is on a k-mesh of 18 points, with a smearing of 0.05 eV.", "For Cr, Mn, Fe and Ni, r²SCAN's couplings are usually too strong (judging by Alaei et al., arXiv:2504.15764). Classical spins order too low, which partly hides that in the temperature."]}, "run_times": {"this_property": ["r²SCAN single point (48 atoms, 8 k-points, spin-polarised, light settings): 26 s on 16 vCPUs (Intel Xeon).", "r²SCAN single point with exchange couplings (48 atoms, 18 k-points, spin-polarised): 4.2 min on 60 vCPUs (Intel Xeon).", "UppASD, classical Heisenberg Monte Carlo temperature scan with the model's ground state and spin waves (8 spins and 216 couplings per cell, supercells of some thousands of spins): 2.1 min on 2 vCPUs (AMD EPYC).", "UppASD, classical Heisenberg Monte Carlo temperature scan with the model's ground state and spin waves, repeated with runs 16 times as long (8 spins and 216 couplings per cell, supercells of some thousands of spins): 8.9 min on 4 vCPUs (AMD EPYC).", "Together these used 5.0 vCPU-hours."]}}